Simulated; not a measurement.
{"formula": "Hg2ZnS3", "space_group": "Cmc2_1", "property": "piezoelectric response", "method": {"name": "r²SCAN, from the Berry phases and stresses of strained cells, the Born charges and the vibrations at Γ, at 0 K", "program": "dft", "known_error": "In our tests of r²SCAN on three crystals like wurtzite, d₃₃ was 2 to 20% from the measured one, and a soft crystal's coefficients, or those whose electrons' and atoms' parts largely cancel, can be much further off."}, "notes": ["The coefficients are the independent ones of one domain, in Voigt's notation, with x along a and y in the plane of a and b. e is for a held strain, and d for a free crystal.", "The values leave out spin–orbit coupling."], "caution": "The crystal's structure or ground state is in some doubt; see the notes after the results.", "values": {"largest_longitudinal_e_C_per_m2": 0.53, "largest_longitudinal_d_pC_per_N": 9.1, "largest_shear_d_pC_per_N": 17.8, "size_of_hydrostatic_d_pC_per_N": 1.1, "largest_longitudinal_g_mV_m_per_N": 59.1, "largest_thickness_coupling_k2_percent": 1.8, "largest_shear_thickness_coupling_k2_percent": 4.1, "largest_clamped_film_e31f_C_per_m2": 0.58, "largest_harvesting_figure_GPa": 2.3, "e_C_per_m2": {"e15": -0.29, "e24": -0.29, "e31": -0.33, "e32": -0.36, "e33": 0.53}, "d_pC_per_N": {"d15": -17.8, "d24": -16.8, "d31": -4.7, "d32": -5.5, "d33": 9.1}, "elastic_constants_GPa": {"C11": 92.9, "C12": 54.1, "C13": 43.9, "C22": 94.2, "C23": 45.0, "C33": 108, "C44": 17.0, "C55": 16.6, "C66": 18.9}}, "structure": {"cell": {"a": 12.163, "b": 7.035, "c": 6.626}, "sites": [["Hg", "8b", 0.1621, 0.1712, 0], ["Zn", "4a", 0, 0.3397, 0.4985], ["S", "4a", 0, 0.3579, 0.8524], ["S", "8b", 0.1558, 0.1774, 0.3876]], "relaxed_in": "r²SCAN", "starting_structure": "a calculated one from the Alexandria database"}, "ground_state": {"method": "r²SCAN", "program": "dft", "energy_above_hull_meV_per_atom": 27, "magnetic_order": "none"}, "notes_on_the_results": {"notes": ["The longitudinal e is largest in size along c, at +0.53 C/m². Of that, −0.93 comes from the electrons with the atoms held, and +1.46 from the atoms' shifts, to which the vibration at 199 cm⁻¹ (78% S and 17% Zn, by kinetic energy) gives +1.03.", "A plate's most nearly longitudinal thickness vibration has a coupling k² of up to 1.8%, with the plate's normal along c. Along it, the static permittivity with the cell held is 16.4, and the stiffness against stretching is 108 GPa. A shear thickness vibration's k² is up to 4.1%, with the normal along (x, y, z) = (0.00, 0.52, 0.85). Its motion is along (x, y, z) = (0.00, 0.91, −0.42), with an e of 0.39 C/m² in size and a stiffness at zero field of 25.0 GPa. The static permittivity along that normal is 16.1.", "In a film that its substrate holds in the plane, the transverse coefficient e₃₁,f, which is the charge on its faces for a stretch in the plane, is up to 0.58 C/m² in size, with the film's normal along c. With that normal, e₃₁,f is −0.58 C/m² for a stretch along (x, y, z) = (0.00, 1.00, 0.00), against −0.55 for one across that. Of the −0.58, +0.84 comes from the electrons with the atoms held, and −1.42 from the atoms' shifts, to which the vibration at 199 cm⁻¹ (78% S and 17% Zn, by kinetic energy) gives −1.09. The harvesting figure e₃₁,f²/ε is up to 2.3 GPa, with the normal along c, where the film's relative permittivity is 16.7.", "In size, the largest longitudinal d is 9.1 pC/N, along c. The largest voltage coefficient g of a plate with electrodes on its faces, which is d over the free crystal's permittivity, both along its normal, is 59.1 mV m/N, along c. The largest shear coefficient of any cut is 17.8 pC/N in size, with the field along a, and the shear in a plane that contains the field. The hydrostatic coefficient, which is the polarisation that an equal pressure on all sides gives, is 1.1 pC/N in size. For a field along the polar axis, in whichever sense gives the larger result, the least of the three principal strain coefficients is −5.5 pC/N.", "The remaining notes are on the crystal's structure and ground state.", "Without spin–orbit coupling, a narrow gap in r²SCAN of a compound of Sb, Te, Hg or Tl can be too wide as well as too narrow."]}, "run_times": {"this_property": ["r²SCAN DFPT Γ-point phonons, permittivity and Born charges with their ground state (12 atoms, 126 k-points, further k-points of its own for the field's response): 1.8 min on 16 vCPUs (AMD EPYC).", "r²SCAN single point with Berry-phase polarisation, 7 runs (12 atoms, 7×7×7 k-mesh): 50 to 85 s each on 16 vCPUs, summing to 8.5 min.", "Together these used 2.7 vCPU-hours."]}}